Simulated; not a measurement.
{"formula": "Ni2FeSe4", "space_group": "C2/m", "property": "magnetic moments under pressure", "method": {"name": "r²SCAN, from cells of slightly less and more volume with the shape and atoms relaxed, at 0 K", "program": "dft", "known_error": "In our tests of r²SCAN on three strongly magnetic metals, the net moment's fall with pressure was within 12% of the measured one in two of them, but three times too small in YFe₂, and in 29 crystals whose d ln m/d ln V was 1 or more, another meta-GGA found no magnetic order in half, and typically differed by a factor of two in the rest."}, "notes": ["The remaining notes are on the crystal's structure and ground state.", "A real form can lie above another if it is made at high pressure or temperature. DFT can also misrank two forms, as r²SCAN puts rutile above anatase, and hcp Co above bcc.", "A non-collinear magnetic order, of which none was calculated, may be lower.", "Without a U, r²SCAN can turn an insulating sulfide or selenide with moments into a metal, as r²SCAN did GaV₄S₈ in our tests, though most such metals had no gap in HSE06 either.", "r²SCAN can give a metal moments that are too large, or that the real one lacks, and can choose the wrong order."], "caution": "The crystal's structure or ground state is in some doubt; see the notes after the results.", "values": {"log_moment_slope_with_log_volume": 1.11, "hydrostatic_bulk_modulus_GPa": 67.4}, "structure": {"cell": {"a": 12.672, "b": 3.609, "c": 6.26, "beta": 119.18}, "sites": [["Ni", "4i", 0.2585, 0, 0.2729], ["Fe", "2a", 0, 0, 0], ["Se", "4i", 0.1265, 0, 0.4556], ["Se", "4i", 0.3646, 0, 0.0295]], "relaxed_in": "r²SCAN", "starting_structure": "a calculated one from the Materials Project"}, "ground_state": {"method": "r²SCAN", "program": "dft", "energy_above_hull_meV_per_atom": 48, "magnetic_order": "ferrimagnetic"}, "notes_on_the_results": {"notes": ["With 2% less and more volume (steps of 0.02 in ln V), and the shape and atoms relaxed, in the same magnetic order, the pressure changes by +1.40 and −1.30 GPa, which is a bulk modulus of 67.4 GPa. Each 1% of volume changes a by 0.47%, b by 0.25% and c by 0.24%, and the angles too.", "The integral of the spin density's size, which is 0.82 μB per atom, changes by −2.34% when squeezed and by +2.11% when stretched, so d ln m/d ln V is 1.11. The net moment changes by −0.038 and +0.027 μB per formula unit.", "The remaining notes are on the crystal's structure and ground state.", "Another structure of this formula, one built by analogy in space group Fd-3m, lies 44 meV per atom below the crystal."]}, "run_times": {"this_property": ["r²SCAN relaxation in a fixed cell, 9 runs (7 atoms, 768 k-points, spin-polarised): from 31 s (2 steps) to 58 s (4 steps) on 16 vCPUs (AMD EPYC), summing to 6.6 min."]}}